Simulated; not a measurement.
{"formula": "AgSe", "space_group": "P-1", "property": "orbital make-up of the electronic states", "method": {"name": "r²SCAN, with Löwdin's projections of the states", "program": "our DFT code", "known_error": "In our tests on 61 crystals, our DFT code and VASP agreed within 0.05 eV on a centre and 1 point on a share nine times in ten, but another choice of orbitals often changes a share by 10 to 60% of itself, and typically moves a centre by 0.1 eV, or by 0.3 for an early metal's d and 0.7 for a metal's p."}, "notes": ["Our DFT code projects the states on free atoms' orbitals, made orthogonal by Löwdin's method, and our own script averages over energy, so counts and shares are approximate.", "A shell's centre is the mean energy of the middle 80% of its filled states, over all its element's atoms, and its marks are the means around their 10% and 90% points. Its count includes its share of the bonds, so a formally empty shell has one too.", "Energies are from the valence-band top, and states are counted down to −12 eV, or −17 for Se 4p. A shell may have gaps between its marks, so its centre is a mean and needn't be a level. Weight in a distant band can pull a mark far out, and the centre too.", "The shares of the highest filled and the lowest empty state are means over any states that are degenerate with them. Those within 0.3 eV can differ, since a flatter band nearby can outweigh that state.", "The rest of the states lies in shells that aren't named, such as most elements' outer s, or in no orbital, as between the atoms. Most metals' empty p shells aren't projected on, so their neighbours' counts and shares take in part of that weight.", "These states are calculated without spin–orbit coupling, which would split Se 4p.", "The remaining notes are on the crystal's structure and ground state.", "r²SCAN puts Cu's and Ag's filled d levels too high, so such a compound's gap is typically 0.6 to 1.1 eV too narrow, and can close."], "caution": "The crystal's structure or ground state is in some doubt; see the notes after the results.", "structure": {"cell": {"a": 4.363, "b": 5.879, "c": 7.733, "alpha": 98.41, "beta": 88.75, "gamma": 107.86}, "sites": [["Ag", "2i", 0.0339, 0.244, 0.4564], ["Ag", "2i", 0.1813, 0.8921, 0.1848], ["Se", "2i", 0.2824, 0.763, 0.8189], ["Se", "2i", 0.3792, 0.3736, 0.7356]], "relaxed_in": "r²SCAN", "starting_structure": "a calculated one from the Alexandria database"}, "values": {"filled_shells": {"Ag 4d": {"electrons_per_atom": 9.8, "centre_eV": -4.09, "lower_mark_eV": -5.2, "upper_mark_eV": -2.8}, "Se 4p": {"electrons_per_atom": 4.5, "centre_eV": -3.38, "lower_mark_eV": -5.9, "upper_mark_eV": -0.9}}, "shares_within_0.3_eV_of_the_valence_band_top_percent": {"Se 4p": 65, "Ag 4d": 24, "the rest": 10}, "shares_within_0.3_eV_of_the_conduction_band_bottom_percent": {"Se 4p": 68, "Ag 4d": 8, "the rest": 24}, "shares_of_the_highest_filled_state_percent": {"Se 4p": 62, "Ag 4d": 26, "the rest": 11}, "shares_of_the_lowest_empty_state_percent": {"Se 4p": 65, "Ag 4d": 6, "the rest": 30}}, "ground_state": {"method": "r²SCAN", "program": "our DFT code", "energy_above_hull_meV_per_atom": 51, "magnetic_order": "none"}, "notes_on_the_results": {"notes": ["The remaining notes are on the crystal's structure and ground state.", "Another structure of this formula, one built by analogy with a form of AgTe, in space group Pnma, lies 17 meV per atom below the crystal."]}, "run_times": {"this_property": ["Our DFT code, r²SCAN single point with density of states (8 atoms, 168 k-points, 1,120-point k-mesh for the density of states): 63 s on 16 vCPUs (Intel Xeon)."]}}